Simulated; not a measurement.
{"formula": "LaMgAuGa2", "space_group": "Imm2", "property": "relaxed structure and formation energy", "method": {"name": "r²SCAN", "program": "our DFT code", "known_error": "On alloys and other crystals with few anions or none in our tests, it missed measured formation enthalpies by 0.05 eV per atom and volumes by 1.5% on average. Its competing phases and elements may have used any of our builds. Put on one zero, their energies agreed within 0.13 meV per atom in nine of ten, but about one magnetic run in fifty ended in another state."}, "notes": ["A learned potential took the relaxation's first steps, and DFT finished it. No distortion of lower symmetry was looked for, except any that an order of spins or orbitals brings, so the crystal may be unstable against one.", "The values with spin–orbit coupling rest on a further run, with no atom moved. All the others leave it out. In our tests on six compounds, our DFT code and VASP differed by 0.01 eV per atom on average in the coupling's effect on the formation energy.", "The hull is built from a list of measured and predicted phases of these elements, in the same method. Most of those were relaxed by a learned potential and then loosely by DFT, which in a few left the potential's cell as it was.", "In our tests the cohesive energies of 22 transition metals missed by 0.4 eV per atom on average, and a compound carries its elements' errors in proportion.", "The states at the Fermi level are averaged over about 0.1 eV.", "A label such as Ga1 counts that element's sites, in the structure's order.", "The formation energy is relative to double hcp La, hcp Mg, fcc Au and α-Ga.", "Our list of phases has no other structure of this formula, so none was compared."], "values": {"formation_energy_eV_per_atom": -0.696, "energy_above_hull_meV_per_atom": 40, "cohesive_energy_eV_per_atom": 3.64, "band_gap_eV": 0.0, "states_at_fermi_level_per_eV_per_atom": 0.41, "unenhanced_sommerfeld_coefficient_mJ_per_K2_per_mol_of_atoms": 0.95, "density_g_per_cm3": 7.72, "volume_Å3_per_atom": 21.49, "magnetic_order": "none", "formation_energy_with_spin_orbit_eV_per_atom": -0.709, "band_gap_with_spin_orbit_eV": 0.0, "states_at_fermi_level_with_spin_orbit_per_eV_per_atom": 0.4, "dimensions_of_bonding": 3, "is_polar": true, "nearest_neighbours_Å": {"Au–Ga": 2.56, "Mg–Au": 2.65, "Ga–Ga": 2.67, "La–Ga": 3.28}, "neighbours": {"La": "8 Ga (4 at 3.28, 2 at 3.55 and 2 at 3.64 Å), 4 Au at 3.36 Å and 4 Mg (2 at 3.51 and 2 at 3.68 Å)", "Mg": "2 Au at 2.65 Å, 6 Ga (2 at 2.72 and 4 at 3.06 Å) and 4 La (2 at 3.51 and 2 at 3.68 Å) [distorted cuboctahedron]", "Au": "3 Ga (1 at 2.56 and 2 at 2.69 Å), 2 Mg at 2.65 Å and 4 La at 3.36 Å", "Ga1": "1 Au at 2.56 Å, 2 Ga at 2.67 Å, 2 Mg at 2.72 Å and 4 La at 3.28 Å", "Ga2": "2 Ga at 2.67 Å, 2 Au at 2.69 Å, 4 Mg at 3.06 Å and 4 La (2 at 3.55 and 2 at 3.64 Å) [distorted cuboctahedron]"}, "lowest_mixture_of_other_formulas": [{"formula": "LaGa2", "space_group": "P6/mmm", "share_of_atoms": 0.6, "formation_energy_eV_per_atom": -0.819, "structure_is_from": "the Materials Project"}, {"formula": "MgAu", "space_group": "Pm-3m", "share_of_atoms": 0.4, "formation_energy_eV_per_atom": -0.61, "structure_is_from": "the Materials Project"}], "energy_above_that_mixture_meV_per_atom": 40}, "structure": {"cell": {"a": 4.268, "b": 4.392, "c": 11.463}, "sites": [["La", "2a", 0, 0, 0], ["Mg", "2b", 0, 0.5, 0.2573], ["Au", "2a", 0, 0, 0.6209], ["Ga", "2a", 0, 0, 0.3975], ["Ga", "2b", 0, 0.5, 0.7571]], "relaxed_in": "r²SCAN", "before_relaxation": {"source": "a calculated one from the Alexandria database", "space_group": "Imm2", "cell": {"a": 4.324, "b": 4.415, "c": 11.493}, "sites": [["La", "2a", 0, 0, 0], ["Mg", "2b", 0, 0.5, 0.2597], ["Au", "2a", 0, 0, 0.6248], ["Ga", "2a", 0, 0, 0.4017], ["Ga", "2b", 0, 0.5, 0.761]]}}, "notes_on_the_results": {"notes": ["No lower state came from starting with parallel or opposed spins."]}, "run_times": {"relaxation_and_ground_state": ["The learned potential PET-MAD, first guess at the structure, which DFT may not use (5 atoms): 11 s on 4 vCPUs (AMD EPYC).", "Our DFT code, r²SCAN single point, 7 runs: from 9 s (5 atoms, 288 k-points, light settings) to 29 s (10 atoms, 144 k-points, spin-polarised, light settings) on 4 vCPUs, summing to 2.0 min.", "Our DFT code, r²SCAN single point, 3 runs (10 atoms, 144 k-points, spin-polarised, light settings): 12 to 16 s each on 16 vCPUs (AMD EPYC), summing to 40 s.", "Our DFT code, r²SCAN relaxation (5 atoms, 432 k-points, 5 steps): 22 s on 4 vCPUs (Intel Xeon).", "Our DFT code, r²SCAN single point with band energies (5 atoms, 400 k-points, bands at 327 k-points): 27 s on 4 vCPUs (AMD EPYC).", "Our DFT code, r²SCAN single point with density of states (5 atoms, 243 k-points, 1,944-point k-mesh for the density of states): 14 s on 4 vCPUs (AMD EPYC).", "Our DFT code, r²SCAN+SOC single point with density of states (5 atoms, 243 k-points, 1,944-point k-mesh for the density of states): 31 s on 16 vCPUs (AMD EPYC).", "Together these used 32 vCPU-minutes."]}}